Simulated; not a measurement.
{"formula": "Ag6MgMo10O33", "space_group": "P1", "property": "magnetic ground state among collinear orders", "method": {"name": "r²SCAN+U (U = 2.7 eV on Mo)", "program": "dft", "known_error": "On oxides and halides with a U in our tests, it told rightly whether a magnet has a net moment or is an antiferromagnet in 158 of 184, missed measured ordered moments by 0.3 μB on average, and gave an order to 10 of 11 that really have none. Its competing phases and elements may have used any of our builds. Put on one zero, their energies agreed within 0.13 meV per atom in nine of ten, but about one magnetic run in fifty ended in another state."}, "notes": ["The moments are spins alone, and a site's is that within a sphere whose radius is about 0.4 of its atom's shortest bond. That holds only a third to three quarters of a 4d or 5d ion's spin.", "A label such as Mo9 counts that element's sites, in the structure's order.", "The gap in r²SCAN+U may be too narrow, but a U on Mo or W can also open a gap in a crystal that is really a metal.", "A U can give moments to a compound with one d electron that really has none, as it does the metal SrVO₃, and VO₂, whose ions really pair."], "caution": "Some of these results are doubtful; see the notes after them.", "structure": {"cell": {"a": 7.464, "b": 8.884, "c": 11.308, "alpha": 71.58, "beta": 77.36, "gamma": 76.3}, "sites": [["Ag", "1a", 0, 0, 0], ["Ag", "1a", 0.1112, 0.4365, 0.4141], ["Ag", "1a", 0.0854, 0.609, 0.1007], ["Ag", "1a", 0.6449, 0.3998, 0.4139], ["Ag", "1a", 0.6998, 0.0414, 0.498], ["Ag", "1a", 0.9472, 0.4237, 0.945], ["Mg", "1a", 0.775, 0.6441, 0.5619], ["Mo", "1a", 0.0949, 0.1938, 0.235], ["Mo", "1a", 0.1793, 0.0156, 0.5688], ["Mo", "1a", 0.1656, 0.8191, 0.3226], ["Mo", "1a", 0.3029, 0.2721, 0.7023], ["Mo", "1a", 0.405, 0.7706, 0.7899], ["Mo", "1a", 0.5381, 0.2293, 0.1743], ["Mo", "1a", 0.5201, 1.0286, 0.9349], ["Mo", "1a", 0.6041, 0.8274, 0.2695], ["Mo", "1a", 0.8134, 0.2405, 0.7133], ["Mo", "1a", 0.8808, 0.8158, 0.7897], ["O", "1a", 0.1012, 0.1976, 0.6793], ["O", "1a", 0.024, 0.6821, 0.4283], ["O", "1a", 0.1731, 0.178, 0.4289], ["O", "1a", 0.1548, 0.8444, 0.754], ["O", "1a", 0.1296, 0.8191, 0.1764], ["O", "1a", 0.2027, 0.4129, 0.7816], ["O", "1a", 0.2165, 0.8568, 0.5038], ["O", "1a", 0.285, 0.3304, 0.1787], ["O", "1a", 0.3313, 0.0041, 0.2577], ["O", "1a", 0.2989, 0.0581, 0.876], ["O", "1a", 0.362, 0.3802, 0.5454], ["O", "1a", 0.3442, 0.6471, 0.9371], ["O", "1a", 0.401, -0.0001, 0.6221], ["O", "1a", 0.4115, 0.6985, 0.3227], ["O", "1a", 0.4896, 0.1883, 0.001], ["O", "1a", 0.5597, 0.2161, 0.3281], ["O", "1a", 0.5266, 0.6502, 0.6944], ["O", "1a", 0.554, 0.203, 0.7368], ["O", "1a", 0.5246, 0.8673, 0.0693], ["O", "1a", 0.6643, 0.3728, 0.0857], ["O", "1a", 0.5936, 0.8551, 0.8191], ["O", "1a", 0.6924, 0.0209, 0.1769], ["O", "1a", 0.6427, 0.8148, 0.421], ["O", "1a", 0.8052, 0.4151, 0.5626], ["O", "1a", 0.8057, 0.3333, 0.8248], ["O", "1a", 0.7932, 0.015, 0.871], ["O", "1a", 0.785, 0.6885, 0.2243], ["O", "1a", 0.9187, 0.3443, 0.2756], ["O", "1a", 0.8822, 0.726, 0.6698], ["O", "1a", 0.9047, 0.0421, 0.6285], ["O", "1a", 0.9049, 0.6837, 0.941], ["O", "1a", 0.9865, 1.0115, 0.3369], ["O", "1a", 1.06, 0.19, 0.0894]], "relaxed_in": "r²SCAN+U (U = 2.7 eV on Mo)", "starting_structure": "a calculated one from the Materials Project"}, "values": {"magnetic_order": "antiferromagnetic", "kind_of_order_is_decided_in_this_method": true, "net_moment_μB_per_formula_unit": 0.0, "site_moments_μB": {"Mo9": [0.41, -0.41], "Mo10": [0.43, -0.43], "O24": [0.07, -0.07], "O25": [0.07, -0.07]}, "list_of_orders": [{"order": "the ground state's order (spins opposed in none of the Mo10–Mo9 pairs at 3.53 Å, all at 5.60 Å, all of the Mo9–Mo9 pairs at 7.46 Å and all of the Mo10–Mo9 pairs at 10.03 Å)", "energy_meV_per_magnetic_atom": -1.6}, {"order": "spins opposed in none of the Mo10–Mo9 pairs at 3.53 Å, all at 5.60 Å, all of the Mo9–Mo9 pairs at 7.46 Å and none of the Mo10–Mo9 pairs at 10.03 Å", "energy_meV_per_magnetic_atom": -1.5}, {"order": "spins opposed in none of the Mo10–Mo9 pairs at 3.53 Å, none at 5.60 Å, all of the Mo9–Mo9 pairs at 7.46 Å and all of the Mo10–Mo9 pairs at 10.03 Å", "energy_meV_per_magnetic_atom": -1.5}, {"order": "spins opposed in all of the Mo10–Mo9 pairs at 3.53 Å, none at 5.60 Å, all of the Mo9–Mo9 pairs at 7.46 Å and none of the Mo10–Mo9 pairs at 10.03 Å", "energy_meV_per_magnetic_atom": -0.4}, {"order": "parallel spins", "energy_meV_per_magnetic_atom": 0}]}, "ground_state": {"method": "r²SCAN+U", "program": "dft", "energy_above_hull_meV_per_atom": 51}, "notes_on_the_results": {"notes": ["By their coarse meshes of k-points, the list's energies can be several meV off.", "The crystal's relaxation moved far from the starting structure.", "Spins are parallel out to 3.53 Å, and opposed in all of the Mo10–Mo9 pairs at 5.60 Å and in all of the Mo10–Mo10 pairs at 7.46 Å. The spins form (1 −1 0) layers 2.5 Å apart, two up and two down.", "This is the lowest state found from 17 collinear starts. The list's distances and energies, per magnetic atom, are from rougher runs with fewer k-points, on the structure relaxed from parallel spins. With the full k-points, and relaxed only where that promised a gain, this state lies 1.5 meV per magnetic atom below parallel spins. Relaxing this order promised next to no gain, so its structure is the one to which the parallel start relaxed. The list leaves out further states, from −1.5 up. The atoms that count as magnetic here are 1/5 of the Mo.", "The electrons with a U may settle in several states, and this is the lowest that a search found in this cell.", "A U works against bonds between atoms of Mo or W, and favours moments in their place. In our tests the U stretched the Mo–Mo pairs of four halides 0.6 to 0.7 Å beyond their measured lengths, which r²SCAN alone missed by 0.2 to 0.3. It stretched two other crystals' by 0.2, and left several as they were. In this crystal, atoms of Mo or W have moments, and their polyhedra share edges or faces. Not all such neighbours really bond. But if these do, their moments, their couplings and the gap may be false, and a form with shorter bonds may be more stable. An oxide may also seem much more stable than it is: of 36 with such moments, the U lowered the energy above the hull in 28, and by over 100 meV per atom in 11."]}}